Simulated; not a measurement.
{"title": "A matched pair for the selective deposition of Ru: Ru(EtCp)(NC₄H₄), with no inhibitor, on oxidised Ru and on SiO₂", "precursor": "Ru(EtCp)(NC₄H₄) [(ethylcyclopentadienyl)(pyrrolyl)ruthenium]", "co-reactant": "H₂ [hydrogen]", "series": ["Selective deposition: Ru(EtCp)(NC₄H₄) [(ethylcyclopentadienyl)(pyrrolyl)ruthenium], with no inhibitor, on two surfaces. The first is each member in turn, and the second is amorphous SiO₂ with 4.1 OH per nm²", "Selective deposition: each precursor, with no inhibitor, on two surfaces. The first is a disordered RuO₂ layer on Ru(0001), with 3.8 OH per nm² (a model of ruthenium's native oxide), and the second is amorphous SiO₂ with 4.1 OH per nm²"], "method": "Plane-wave PAW DFT, on periodic slabs. Learned potentials quenched any glass and proposed the poses and paths, and r²SCAN+rVV10 refined the lowest, so it gives the structures, bond lengths and charges. The other functionals' energies are single points on those structures, with hybrids only where the slab has a gap. A lower pose or path may exist, and only a few sorts of first reaction were searched.", "known_errors": "Such calculations failed our test of whether they predict a measured selectivity. A kinetic rule, which we fixed beforehand, turned their energies into a call of growth on one surface, on the other, or with no selectivity. It was right for 22 of 50 published cases (44%), where always saying “no selectivity” is right for 25. Of the 25 selective cases it got 6 and had 3 backwards, and it called 9 of the other 25 selective. Where all the functionals agreed it was right for 19 of 38. On 24 further cases it got 11, as does that same guess. This tests the slabs, the energies and that rule together, and says nothing of any one energy's accuracy. The simpler comparisons of rates that are given here weren't tested themselves, and neither they nor the methods' agreement should be read as a forecast of whether or where a film grows. Each surface is one small, ideal patch, which is taken to stay as it is. A rate is that of the most reactive site that was found, however scarce, so a face with few such sites can seem as reactive as one with many. Steps, grain boundaries, dirt, later reactions, the precursor's decomposition in the gas and the growth of nuclei are left out, so a ratio of first steps' rates isn't a film's selectivity. This method's transition states missed our check against measurements: r²SCAN+rVV10 put 18 of 19, mostly of small molecules on silicon and metals, lower against the gas than experiments do, and was off by 0.38 eV on average (76% of their mean size, or 3.7 decades in a rate at 250 °C), and rev-vdW-DF2 by 0.30 eV (59%). A second check judged r²SCAN+rVV10's mean errors by pass marks that we fixed beforehand. Its measurements are mostly of small molecules, and its desorptions mostly of weakly bound ones, near 200 K. The 55 free-energy barriers to desorption from metals were 22% off, mostly too high, which passes, but is no better than guessing one value for all (rev-vdW-DF2 was 30% off, mostly too low, and misses). Without Au and Ag r²SCAN+rVV10's error is 32%, which would miss. The 31 on bare oxides and graphite were 18% off, which passes (rev-vdW-DF2 was 29% off, and misses). The 20 prefactors of desorption were 1.5 decades off, mostly too high, which only just passes, but is no better than guessing one value for all. The 16 free-energy barriers to a first reaction on metals were 26% off, mostly too low, which misses (rev-vdW-DF2 was 26% off, mostly too low, and misses). The 14 free-energy barriers to a layer's decomposition on metals were 51% off, mostly too high, which misses, and is no better than guessing one value for all (rev-vdW-DF2 was 50% off, and misses). The worst was four times too high, in a perfect layer that left its fragments no free site, and 3 more layers gave no value. The 10 chances that a precursor reacts at a collision were 4.2 decades off, too high in 8, which misses, and is no better than guessing one value for all (rev-vdW-DF2 was 4.0 decades off, too high in 8, and misses). About half of those references are our estimates from the dose that saturates a face, whereas the calculation is for its best site. The 12 chances that H₂ or CH₄ reacts at a collision with a metal were 1.6 decades off, too high in 12, which passes (rev-vdW-DF2 was 1.0 decades off, too high in 10, and passes). The 43 full layers' densities were 27% off, which misses. On metals the outcome was right for 42 of 43 molecules that react on heating, and 18 of 27 that leave whole, which misses. Another 5 of its slowest cases hadn't ended. No rate was checked for a precursor of Mo, Ru or Hf, on a native oxide, or for any precursor on a layer. The SiO₂ slab isn't in its lowest form. The values here count from the slab as it was prepared, unless they say otherwise.", "definitions": "Energies are electronic ones, in eV, with no zero-point term. A binding energy, a top and a reaction energy count from the surface and the molecule apart, and are negative where they lie lower. A reaction's top is its highest saddle, or what stands in for one, and its products may lie higher still. Its barrier is that top above the whole molecule's bound state, as it's given. No barrier was searched between that state and the gas or a path's start, so the desorption barrier is taken as the binding's size. A reaction's values are those of the site where its path was followed, and its product may lie lower at another. A table of the fastest reaction's rates takes each method's own fastest at each temperature. A star marks what is bound to the surface, and ·H a molecule or ligand that has taken up a hydrogen.", "rates": {"about": "Rates are by transition-state theory, from each named method's energies on r²SCAN+rVV10's structures, with a value for each temperature. The spread is the range of the methods' logarithms. rev-vdW-DF2 and optB88-vdW are close kin, so their agreement shows little. Gases are ideal, with their translation, rigid rotation, symmetry number and spin. Calculated vibrations are r²SCAN+rVV10's harmonic ones, of the whole molecule and of the surface's light atoms that it engages. A small imaginary one counts as real, and any under 50 cm⁻¹ is raised to that. Estimated vibrations come from a rule of ours, which turns a gas's rigid motions into soft vibrations and is fitted to calculated ones, so their prefactors are only typical ones. On 919 calculated states, most of them outside that fit, it misses the free energy's thermal part by 12% on average (about 13-fold in a rate at 280 °C), and by far more with bulky ligands, so it's shifted to match a like calculated state where there is one. Where H₂ meets a precursor's fragment, the estimate for a top or an added product is instead the median of the like calculated ones, which misses those by 7% on average. Every site is taken to cover 0.2 nm², to match the calculated one, to ignore its neighbours and to trap each molecule that strikes it while it's empty. Desorption follows from that by detailed balance. “At once” marks a constant over kT/h, about 10¹³ s⁻¹, where this theory fails and no spread is given. A reaction's rate is how fast an unreacted site is converted for good, if that were its only reaction. A product can fall back until its by-product leaves, or until a further step uses it up, which is assumed to take a second. Only the time that a site spends unreacted is counted, so a rate can exceed that step's. The rate includes the wait for a molecule, so it can't exceed the collisions, and methods that all reach that limit may still differ on the barrier. Tunnelling, other conformers and a weakly bound molecule's free gliding are left out, so the spread isn't the whole error. These are single steps on an ideal face, and not rates of growth.", "celsius": [150, 250, 350], "pressures_Pa": {"precursor": 10, "co-reactant": 100}}, "surfaces": {"oxidised Ru": {"is": "a disordered RuO₂ layer on Ru(0001), with 3.8 OH per nm² (a model of ruthenium's native oxide)", "note": "This is one patch of 1.6 nm², whose sites differ from each other and from other patches', and it has many forms of much the same energy. Its thickness and oxygen content were set, and not calculated. In r²SCAN+rVV10 some of its Ru have weak moments, which weren't checked against a measurement.", "work_function_eV": {"r²SCAN+rVV10": 5.54}}, "SiO₂": {"is": "amorphous SiO₂ with 4.1 OH per nm²", "note": "This is one patch of 1.5 nm² of one glass, whose sites differ from each other and from other patches'. It has strained small rings, and hollows about 5 Å deep.", "slab's_band_edges_from_the_vacuum_eV": {"r²SCAN+rVV10": {"highest_filled": -8.15, "lowest_empty": -1.93}, "HSE06-D3(BJ)": {"highest_filled": -9.09, "lowest_empty": -1.75}}}}, "precursor_on_the_clean_surfaces": {"oxidised Ru": {"cell": "1.57 nm², 132 atoms before the gas, 1×1 k-points and 540 eV", "whole_molecule": {"held_by": "1 bond between its N and the face's Ru", "shortest_distances_Å": {"its N to the face's Ru": 2.06}, "bader_charge_of_the_bound_molecule_e": 0.26, "binding_energy_eV": {"r²SCAN+rVV10": -2.25, "rev-vdW-DF2": -1.92, "optB88-vdW": -2.22, "spread": "0.33 eV (15%)"}, "vibrations": "calculated", "desorption": {"log10_prefactor_per_second_at_250_C": 19.0, "log10_rate_constant_per_second": {"r²SCAN+rVV10": [-6.3, -1.4, 1.9], "rev-vdW-DF2": [-2.3, 1.8, 4.5], "optB88-vdW": [-5.9, -1.1, 2.1], "spread": [4.0, 3.2, 2.6]}}}, "fastest_reaction_by_r²SCAN+rVV10_at_250_C": {"equation": "O–H* + Ru(EtCp)(NC₄H₄) → O–Ru(EtCp)* + pyrrole", "sort": "exchange of its NC₄H₄ with the face's O–H", "lengths_at_its_top_Å": {"O–H, parting": 1.52, "H–N, forming": 1.06, "Ru–O, forming": 2.58}, "barrier_eV": {"r²SCAN+rVV10": 1.6, "rev-vdW-DF2": 1.33, "optB88-vdW": 1.33, "spread": "0.27 eV (17%)"}, "the_same_with_the_product_settled_to_a_lower_form_which_the_rates_do_not_use_eV": {"r²SCAN+rVV10": -0.6, "rev-vdW-DF2": -0.32, "optB88-vdW": -0.65, "spread": "0.33 eV (55%)"}, "vibrations": "calculated", "log10_prefactor_per_second_at_250_C": 13.1}, "log10_rate_of_the_fastest_reaction_per_site_per_second": {"r²SCAN+rVV10": [-5.4, -1.8, 0.6], "rev-vdW-DF2": [-2.4, 0.7, 2.1], "optB88-vdW": [-2.2, 0.8, 2.7], "spread": [3.2, 2.6, 2.1]}, "other_reactions": [{"equation": "Ru(EtCp)(NC₄H₄) → Ru(EtCp)* + NC₄H₄*", "doubts": ["Some of these results are doubtful; see the notes after them."], "r²SCAN+rVV10": {"reaction_energy_eV": -1.33}, "notes_on_the_results": {"doubts": ["At 250 °C its product mostly falls back.", "Another proposed path, which might be lower, came to nothing in DFT.", "One of its bonds parts where no saddle was located, so its saddle is that of another stage.", "Its saddle is very loose, or another motion's.", "Its reaction energy is that of a lower form of the product, to which no way was calculated."]}}, {"equation": "Ru(EtCp)(NC₄H₄) → Ru(NC₄H₄)* + EtCp*", "r²SCAN+rVV10": {"reaction_energy_eV": 0.46}, "notes_on_the_results": {"doubts": ["At 250 °C its product mostly falls back."]}}, {"equation": "O–H* + Ru(EtCp)(NC₄H₄) → O–Ru(NC₄H₄)* + EtCpH", "notes_on_the_results": {"doubts": ["At 250 °C its product mostly falls back."]}}]}, "SiO₂": {"cell": "1.45 nm², 101 atoms before the gas, 1×1 k-points and 540 eV", "whole_molecule": {"held_by": "2 hydrogen bonds between its N and the face's H", "shortest_distances_Å": {"its N to the face's H": 1.61}, "bader_charge_of_the_bound_molecule_e": 0.1, "binding_energy_eV": {"r²SCAN+rVV10": -1.49, "rev-vdW-DF2": -1.44, "optB88-vdW": -1.76, "HSE06-D3(BJ)": -1.63, "ωB97M-V": -1.49, "spread": "0.32 eV (21%)"}, "vibrations": "calculated", "desorption": {"log10_prefactor_per_second_at_250_C": 18.8, "log10_rate_constant_per_second": {"r²SCAN+rVV10": [2.0, 5.2, 7.4], "rev-vdW-DF2": [2.6, 5.7, 7.8], "optB88-vdW": [-1.1, 2.7, 5.3], "HSE06-D3(BJ)": [0.4, 3.9, 6.3], "ωB97M-V": [2.0, 5.3, 7.4], "spread": [3.7, 3.0, 2.5]}}}, "fastest_reaction_by_r²SCAN+rVV10_at_250_C": {"equation": "O–H* + Ru(EtCp)(NC₄H₄) → O–Ru(EtCp)* + pyrrole", "doubts": ["Its rate, and any one energy for its whole equation, let the by-product leave as the product takes its settled form, which has more bonds to the face. No barrier to that was searched for, so the rate is an upper limit."], "sort": "exchange of its NC₄H₄ with the face's O–H", "lengths_at_its_top_Å": {"O–H, parting": 1.65, "H–N, forming": 1.05, "Ru–O, forming": 2.64}, "barrier_eV": {"r²SCAN+rVV10": 1.04, "rev-vdW-DF2": 1.03, "optB88-vdW": 0.98, "HSE06-D3(BJ)": 1.23, "ωB97M-V": 1.16, "spread": "0.25 eV (24%)"}, "vibrations": "calculated", "log10_prefactor_per_second_at_250_C": 12.6, "notes_on_the_results": {"doubts": ["A path with a saddle 0.73 eV lower was passed over, for its poorer product or its other stages."]}}, "log10_rate_of_the_fastest_reaction_per_site_per_second": {"r²SCAN+rVV10": [-3.6, -0.5, 0.1], "rev-vdW-DF2": [-3.3, -0.7, -0.1], "optB88-vdW": [-3.1, 1.0, 2.6], "HSE06-D3(BJ)": [-4.6, -0.4, 0.3], "ωB97M-V": [-3.5, -0.5, -0.2], "spread": [1.5, 1.7, 2.8]}, "other_reactions": [{"equation": "O–H* + Ru(EtCp)(NC₄H₄) → O–Ru(NC₄H₄)* + EtCpH", "doubts": ["Its rate, and any one energy for its whole equation, let the by-product leave as the product takes its settled form, which has more bonds to the face. No barrier to that was searched for, so the rate is an upper limit.", "Some of these results are doubtful; see the notes after them."], "notes_on_the_results": {"doubts": ["Another proposed path, which might be lower, came to nothing in DFT."]}}]}}, "co_reactant_on_the_clean_surface": {"oxidised Ru": {"cell": "1.57 nm², 132 atoms before the gas, 1×1 k-points and 540 eV", "whole_molecule": {"held_by": "no bond or hydrogen bond, going by distances", "shortest_distances_Å": {"its H to the face's Ru": 1.98}, "its_most_stretched_bond": "H–H, by 6%", "bader_charge_of_the_bound_molecule_e": 0.08, "binding_energy_eV": {"r²SCAN+rVV10": -0.27, "rev-vdW-DF2": -0.15, "optB88-vdW": -0.15, "spread": "0.12 eV (44%)"}, "vibrations": "calculated", "desorption": {"log10_rate_constant_per_second": {"r²SCAN+rVV10": ["at once", "at once", "at once"], "rev-vdW-DF2": ["at once", "at once", "at once"], "optB88-vdW": ["at once", "at once", "at once"]}}}, "fastest_reaction_by_r²SCAN+rVV10_at_250_C": {"equation": "OH* + H₂ → H* + H₂O", "sort": "condensation of its H–H with the face's O–H group", "lengths_at_its_top_Å": {"H–H, parting": 0.86, "H–O, forming": 1.56, "Ru–H, forming": 1.87}, "barrier_eV": {"r²SCAN+rVV10": 0.54, "rev-vdW-DF2": 0.55, "optB88-vdW": 0.61, "spread": "0.07 eV (13%)"}, "top_eV": {"r²SCAN+rVV10": 0.27, "rev-vdW-DF2": 0.4, "optB88-vdW": 0.46, "spread": "0.19 eV (70%)"}, "reaction_energy_with_the_by_product_in_the_gas_eV": {"r²SCAN+rVV10": 0.39, "rev-vdW-DF2": 0.43, "optB88-vdW": 0.5, "spread": "0.11 eV (28%)"}, "desorption_barrier_of_the_by_product_eV": {"r²SCAN+rVV10": 1.27, "rev-vdW-DF2": 1.13, "optB88-vdW": 1.16, "spread": "0.14 eV (11%)"}, "vibrations": "calculated", "log10_prefactor_per_second_at_250_C": 12.2}, "log10_rate_of_the_fastest_reaction_per_site_per_second": {"r²SCAN+rVV10": [-0.8, 0.0, 0.5], "rev-vdW-DF2": [-2.4, -1.3, -0.6], "optB88-vdW": [-3.0, -1.8, -1.0], "spread": [2.2, 1.8, 1.5]}, "other_reactions": [{"equation": "H₂ → H* + H*", "r²SCAN+rVV10": {"top_eV": -0.2, "reaction_energy_eV": -0.72}, "notes_on_the_results": {"doubts": ["At 250 °C its product mostly falls back."]}}]}}, "comparison": {"about": "These are calculated steps on ideal slabs, and no forecast of whether or where a film grows, even where the methods agree. A rule that we built on such steps called 22 of 50 published cases of selective deposition rightly (44%), where always saying “no selectivity” gets 25. What follows comes from the same states as the rates above. The precursor's uptake is how often an empty site gains it for at least a second. Where the bound molecule stays that long, every collision is assumed to count, less any that a calculated saddle before that state turns back. Otherwise it's the collisions times the chance of its likeliest reaction that leaves its central atom there. It has a range where a product can fall back or carry that atom off, or where the whole molecule, if it ignored its neighbours, would fill most sites but leaves within a second, as the further step that uses that state up takes a second or no time. Where r²SCAN+rVV10 has a by-product leave within that second, its calculated exit is the further step, and gives no range.", "log10_of_the_precursor's_uptake_on_oxidised Ru_over_that_on_SiO₂": {"r²SCAN+rVV10": ["0.0 to 5.6", 4.6, "2.7 to 4.0"], "rev-vdW-DF2": ["0.0 to 5.9", "3.7 to 4.8", "2.3 to 4.0"], "optB88-vdW": [0.0, "0.0 to 1.6", 1.4], "spread": [5.9, 4.6, 2.6]}, "at_250_C": "By r²SCAN+rVV10, on oxidised Ru the precursor binds by 2.3 eV and stays, and is assumed to be taken up at every collision, which is an upper limit, as any barrier on its way in is left out. On SiO₂ the precursor is taken up by reacting (O–H* + Ru(EtCp)(NC₄H₄) → O–Ru(EtCp)* + pyrrole), at about 10^0 s⁻¹. On SiO₂ part of that reaction's way has no calculated top, so the rate may be too high. On SiO₂ that reaction may have an easier way than the one that is given, so the rate may be too low. Its calculated uptake is at least tenfold faster on oxidised Ru by r²SCAN+rVV10 and rev-vdW-DF2, but left undecided between the two by optB88-vdW. It's over 1 s⁻¹ on both by optB88-vdW."}, "run_times": {"about": "Measured hours of all the calculations that this pair draws on, most of which other records share. A card is a GPU.", "programs": ["dft", "dft", "PET-MAD-S 1.6.0", "PET-OMat-S 1.0.0", "dft-python", "simple-dftd3 1.7"], "r²SCAN+rVV10": {"core_hours": 5866.37, "card_hours": 0.84}, "rev-vdW-DF2": {"core_hours": 139.95}, "optB88-vdW": {"core_hours": 186.78}, "HSE06-D3(BJ)": {"core_hours": 53.7}, "ωB97M-V": {"core_hours": 298.14, "card_hours": 0.01}, "searches, and other runs": {"core_hours": 1509.81, "card_hours": 0.17}}}